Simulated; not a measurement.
{"formula": "Ca2Ni3PdSn4", "space_group": "P-4m2", "property": "Mössbauer parameters", "of": {"nucleus": "119Sn"}, "method": {"name": "r²SCAN", "program": "dft", "known_error": "In our tests its isomer shifts missed 27 measured ones by 0.12 mm/s on average, and its splittings were typically a quarter off, and too large for tin(II)."}, "notes": ["The parameters are for atoms at rest. Velocities are for the γ ray of 23.87 keV. The splitting has the sign of eQVzz, for the excited level's tabulated quadrupole moment Q of −132 mb (Stone, IAEA, INDC(NDS)-0833, 2021). A site's number counts its element's sites in the structure's order.", "The isomer shift is against CaSnO₃ or SnO₂, from the density at the nucleus by a straight line that is fitted to the measured shifts of 27 sites. How well it ranks similar crystals hasn't been tested.", "Spin–orbit coupling is left out, which can move the gradients at and beside Sn. In our tests it moved some heavy elements' by next to nothing, and Bi's in Bi₂Se₃ by over half.", "Where the asymmetry is near 1, the signs and Vzz's axis say little."], "structure": {"cell": {"a": 4.428, "c": 10.343}, "sites": [["Ca", "2g", 0, 0.5, 0.2459], ["Ni", "1a", 0, 0, 0], ["Ni", "2g", 0, 0.5, 0.6264], ["Pd", "1b", 0.5, 0.5, 0], ["Sn", "1c", 0.5, 0.5, 0.5], ["Sn", "1d", 0, 0, 0.5], ["Sn", "2g", 0, 0.5, 0.8676]], "relaxed_in": "r²SCAN", "starting_structure": "a calculated one from the Alexandria database"}, "values": {"sites": {"Sn1": {"isomer_shift_mm_per_s": 1.73, "quadrupole_splitting_mm_per_s": 0.89, "Vzz_1e21_V_per_m2": -10.7, "asymmetry": 0, "Vzz_axis": "along c"}, "Sn2": {"isomer_shift_mm_per_s": 1.73, "quadrupole_splitting_mm_per_s": 0.9, "Vzz_1e21_V_per_m2": -10.9, "asymmetry": 0, "Vzz_axis": "along c"}, "Sn3": {"isomer_shift_mm_per_s": 1.78, "quadrupole_splitting_mm_per_s": 0.2, "Vzz_1e21_V_per_m2": -2.21, "asymmetry": 0.81, "Vzz_axis": "along c (towards a neighbouring Ni)"}}, "mean_isomer_shift_mm_per_s": 1.76}, "ground_state": {"method": "r²SCAN", "program": "dft", "energy_above_hull_meV_per_atom": 46, "magnetic_order": "none"}, "notes_on_the_results": {"notes": ["At Sn3, a coarser mesh of k-points changes the quadrupole splitting by 0.02 mm/s.", "By Löwdin's projections, Sn1's valence shell holds 1.42 s and 2.97 p electrons, of which the p orbital along the axis of Vzz holds 1.15 electrons, and the two across it 0.91 each on average; Sn2's valence shell holds 1.42 s and 2.97 p electrons, of which the p orbital along the axis of Vzz holds 1.15 electrons, and the two across it 0.91 each on average; Sn3's valence shell holds 1.45 s and 3.08 p electrons, of which the p orbital along the axis of Vzz holds 1.01 electrons, and the two across it 1.04 each on average. These counts move charge from anions to cations, so they compare only between sites with like neighbours, and to about 0.03 electron. In our tests such counts followed large changes of a gradient, but not always those of about 10%. In a few test crystals an s electron was worth about +3.6 mm/s of shift, and a p electron −0.4."]}, "run_times": {"this_property": ["r²SCAN single point with electric field gradients, 2 runs (10 atoms): 23 s (968 k-points) and 36 s (1,960 k-points) on 16 vCPUs (AMD EPYC).", "r²SCAN single point (10 atoms, 432 k-points): 56 s on 4 vCPUs (AMD EPYC).", "Together these used 19 vCPU-minutes."]}}